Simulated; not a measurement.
{"title": "A matched pair for the selective deposition of HfO₂: HfCp₂Me₂, with SiMe₂(NMe₂)₂ as the inhibitor, on W(110) and on Si₃N₄", "precursor": "HfCp₂Me₂ [bis(cyclopentadienyl)dimethylhafnium]", "inhibitor": "SiMe₂(NMe₂)₂ [bis(dimethylamino)dimethylsilane]", "co-reactant": "H₂O [water]", "series": ["Selective deposition: each precursor, after SiMe₂(NMe₂)₂ [bis(dimethylamino)dimethylsilane], on two surfaces. The first is bare W(110), and the second is amorphous Si₃N₄ with 4.3 NH₂ and 4.3 NH per nm²", "Selective deposition: HfCp₂Me₂ [bis(cyclopentadienyl)dimethylhafnium], after each inhibitor, on two surfaces. The first is bare W(110), and the second is amorphous Si₃N₄ with 4.3 NH₂ and 4.3 NH per nm²"], "method": "Plane-wave PAW DFT, on periodic slabs. Learned potentials quenched any glass and proposed the poses and paths, and r²SCAN+rVV10 refined the lowest, so it gives the structures, bond lengths and charges. The other functionals' energies are single points on those structures, with hybrids only where the slab has a gap. A lower pose or path may exist, and only a few sorts of first reaction were searched. On a layer those were up to three sorts at what is left of the surface, and one attack on the inhibitor.", "known_errors": "Such calculations failed our test of whether they predict a measured selectivity. A kinetic rule, which we fixed beforehand, turned their energies into a call of growth on one surface, on the other, or with no selectivity. It was right for 22 of 50 published cases (44%), where always saying “no selectivity” is right for 25. Of the 25 selective cases it got 6 and had 3 backwards, and it called 9 of the other 25 selective. Where all the functionals agreed it was right for 19 of 38. On 24 further cases it got 11, as does that same guess. This tests the slabs, the energies and that rule together, and says nothing of any one energy's accuracy. The simpler comparisons of rates that are given here weren't tested themselves, and neither they nor the methods' agreement should be read as a forecast of whether or where a film grows. Each surface is one small, ideal patch, which is taken to stay as it is. A rate is that of the most reactive site that was found, however scarce, so a face with few such sites can seem as reactive as one with many. Steps, grain boundaries, dirt, later reactions, the precursor's decomposition in the gas and the growth of nuclei are left out, so a ratio of first steps' rates isn't a film's selectivity. This method's transition states missed our check against measurements: r²SCAN+rVV10 put 18 of 19, mostly of small molecules on silicon and metals, lower against the gas than experiments do, and was off by 0.38 eV on average (76% of their mean size, or 3.7 decades in a rate at 250 °C), and rev-vdW-DF2 by 0.30 eV (59%). A second check judged r²SCAN+rVV10's mean errors by pass marks that we fixed beforehand. Its measurements are mostly of small molecules, and its desorptions mostly of weakly bound ones, near 200 K. The 55 free-energy barriers to desorption from metals were 22% off, mostly too high, which passes, but is no better than guessing one value for all (rev-vdW-DF2 was 30% off, mostly too low, and misses). Without Au and Ag r²SCAN+rVV10's error is 32%, which would miss. The 31 on bare oxides and graphite were 18% off, which passes (rev-vdW-DF2 was 29% off, and misses). The 20 prefactors of desorption were 1.5 decades off, mostly too high, which only just passes, but is no better than guessing one value for all. The 16 free-energy barriers to a first reaction on metals were 26% off, mostly too low, which misses (rev-vdW-DF2 was 26% off, mostly too low, and misses). The 14 free-energy barriers to a layer's decomposition on metals were 51% off, mostly too high, which misses, and is no better than guessing one value for all (rev-vdW-DF2 was 50% off, and misses). The worst was four times too high, in a perfect layer that left its fragments no free site, and 3 more layers gave no value. The 10 chances that a precursor reacts at a collision were 4.2 decades off, too high in 8, which misses, and is no better than guessing one value for all (rev-vdW-DF2 was 4.0 decades off, too high in 8, and misses). About half of those references are our estimates from the dose that saturates a face, whereas the calculation is for its best site. The 12 chances that H₂ or CH₄ reacts at a collision with a metal were 1.6 decades off, too high in 12, which passes (rev-vdW-DF2 was 1.0 decades off, too high in 10, and passes). The 43 full layers' densities were 27% off, which misses. On metals the outcome was right for 42 of 43 molecules that react on heating, and 18 of 27 that leave whole, which misses. Another 5 of its slowest cases hadn't ended. No rate was checked for a precursor of Mo, Ru or Hf, on a native oxide, or for any precursor on a layer. The Si₃N₄ slab isn't in its lowest form. The values here count from the slab as it was prepared, unless they say otherwise.", "definitions": "Energies are electronic ones, in eV, with no zero-point term. A binding energy, a top and a reaction energy count from the surface and the molecule apart, and are negative where they lie lower. A reaction's top is its highest saddle, or what stands in for one, and its products may lie higher still. Its barrier is that top above the whole molecule's bound state, as it's given. No barrier was searched between that state and the gas or a path's start, so the desorption barrier is taken as the binding's size. A reaction's values are those of the site where its path was followed, and its product may lie lower at another. A table of the fastest reaction's rates takes each method's own fastest at each temperature. But on a layer each reaction's way in from the gas was followed too, and gives the top where it's the harder step. A layer's loss counts from the intact layer, with any co-reactant apart. It's that of one of the better-held molecules, so a weaker one may go sooner, and the last ones later. A method that has no value for it is given r²SCAN+rVV10's in the fates. Those and the uptakes are a freshly dosed layer's, before any co-reactant. A star marks what is bound to the surface, and ·H a molecule or ligand that has taken up a hydrogen.", "rates": {"about": "Rates are by transition-state theory, from each named method's energies on r²SCAN+rVV10's structures, with a value for each temperature. The spread is the range of the methods' logarithms. rev-vdW-DF2 and optB88-vdW are close kin, so their agreement shows little. Gases are ideal, with their translation, rigid rotation, symmetry number and spin. Calculated vibrations are r²SCAN+rVV10's harmonic ones, of the whole molecule and of the surface's light atoms that it engages. A small imaginary one counts as real, and any under 50 cm⁻¹ is raised to that. Estimated vibrations come from a rule of ours, which turns a gas's rigid motions into soft vibrations and is fitted to calculated ones, so their prefactors are only typical ones. On 919 calculated states, most of them outside that fit, it misses the free energy's thermal part by 12% on average (about 13-fold in a rate at 280 °C), and by far more with bulky ligands, so it's shifted to match a like calculated state where there is one. For a bulky precursor that is bonded or reacting on an insulator's layer, that shift instead comes from fits of ours to how tightly its structure is held, made on about 4,000 calculated states. With each face left out in turn, they miss those states' thermal part by 5% on average (about threefold in a rate at 250 °C). They're less sure in the most crowded states, and at a top that is no saddle. On a conductor's layer the same fits are used, and are less sure, since they were made on insulators. They're corrected there by half of their mean miss on the clean face, for that precursor or else for others. Every site is taken to cover 0.2 nm², to match the calculated one, to ignore its neighbours and to trap each molecule that strikes it while it's empty. Desorption follows from that by detailed balance. “At once” marks a constant over kT/h, about 10¹³ s⁻¹, where this theory fails and no spread is given. A reaction's rate is how fast an unreacted site is converted for good, if that were its only reaction. A product can fall back until its by-product leaves, or until a further step uses it up, which is assumed to take a second. Only the time that a site spends unreacted is counted, so a rate can exceed that step's. A layer's group that leaves as a molecule counts as lost only once it's in the gas. An H atom that splits off an arriving molecule on a metal is assumed not to return. The rate includes the wait for a molecule, so it can't exceed the collisions, and methods that all reach that limit may still differ on the barrier. Tunnelling, other conformers and a weakly bound molecule's free gliding are left out, so the spread isn't the whole error. These are single steps on an ideal face, and not rates of growth.", "celsius": [150, 250, 350], "pressures_Pa": {"precursor": 10, "inhibitor": 100, "co-reactant": 100}}, "surfaces": {"W(110)": {"is": "bare W(110)", "work_function_eV": {"r²SCAN+rVV10": 4.99}}, "Si₃N₄": {"is": "amorphous Si₃N₄ with 4.3 NH₂ and 4.3 NH per nm²", "note": "This is one patch of 1.2 nm² of one glass, whose sites differ from each other and from other patches'. Its top has tetrahedra that share an edge, which may be unusually reactive.", "slab's_band_edges_from_the_vacuum_eV": {"r²SCAN+rVV10": {"highest_filled": -4.53, "lowest_empty": -0.76}, "HSE06-D3(BJ)": {"highest_filled": -5.15, "lowest_empty": -0.75}}}}, "precursor_on_the_clean_surfaces": {"Si₃N₄": {"cell": "1.16 nm², 105 atoms before the gas, 1×1 k-points and 510 eV", "whole_molecule": {"held_by": "no bond or hydrogen bond, going by distances", "shortest_distances_Å": {"its C to the face's H": 2.35}, "bader_charge_of_the_bound_molecule_e": 0.0, "binding_energy_eV": {"r²SCAN+rVV10": -0.86, "rev-vdW-DF2": -0.73, "optB88-vdW": -0.98, "HSE06-D3(BJ)": -0.98, "ωB97M-V": -0.98, "spread": "0.25 eV (29%)"}, "vibrations": "calculated", "desorption": {"log10_prefactor_per_second_at_250_C": 17.7, "log10_rate_constant_per_second": {"r²SCAN+rVV10": [8.7, 10.4, 11.6], "rev-vdW-DF2": [10.3, 11.7, 12.7], "optB88-vdW": [7.3, 9.3, 10.6], "HSE06-D3(BJ)": [7.3, 9.3, 10.6], "ωB97M-V": [7.4, 9.4, 10.7], "spread": [3.0, 2.1]}}}, "fastest_reaction_by_r²SCAN+rVV10_at_250_C": {"equation": "N–H* + HfCp₂Me₂ → N–Hf(C₅H₅)₂Me* + CH₄", "sort": "exchange of its Me with the face's N–H", "lengths_at_its_top_Å": {"N–H, parting": 1.29, "Hf–C, parting": 2.62, "H–C, forming": 1.43, "Hf–N, forming": 2.3}, "reaction_energy_with_the_by_product_in_the_gas_eV": {"r²SCAN+rVV10": -1.81, "rev-vdW-DF2": -1.7, "optB88-vdW": -1.92, "HSE06-D3(BJ)": -1.97, "ωB97M-V": -1.87, "spread": "0.27 eV (15%)"}, "desorption_barrier_of_the_by_product_eV": {"r²SCAN+rVV10": 0.2, "rev-vdW-DF2": 0.18, "optB88-vdW": 0.26, "HSE06-D3(BJ)": 0.21, "ωB97M-V": 0.22, "spread": "0.08 eV (40%)"}, "vibrations": "calculated", "log10_prefactor_per_second_at_250_C": 10.8}, "other_reactions": [{"equation": "N–H* + HfCp₂Me₂ → N–Hf(C₅H₅)Me₂* + CpH", "doubts": ["Its top is the highest structure on the lowest way through all that DFT's search calculated, and may be no true saddle."], "r²SCAN+rVV10": {"reaction_energy_with_the_by_product_in_the_gas_eV": 0.52, "the_same_with_the_product_settled_to_a_lower_form_which_the_rates_do_not_use_eV": 0.32}}]}}, "inhibitor_on_the_clean_surfaces": {"W(110)": {"cell": "1.13 nm², 64 atoms before the gas, 3×3 k-points and 510 eV", "whole_molecule": {"held_by": "2 bonds between its N and the face's W", "shortest_distances_Å": {"its N to the face's W": 2.38}, "its_most_stretched_bond": "Si–N, by 5%", "bader_charge_of_the_bound_molecule_e": -0.11, "binding_energy_eV": {"r²SCAN+rVV10": -1.95, "rev-vdW-DF2": -1.6, "optB88-vdW": -1.61, "spread": "0.35 eV (18%)"}, "vibrations": "calculated", "desorption": {"log10_prefactor_per_second_at_250_C": 20.9, "log10_rate_constant_per_second": {"r²SCAN+rVV10": [-1.4, 2.9, 5.7], "rev-vdW-DF2": [2.7, 6.2, 8.5], "optB88-vdW": [2.5, 6.1, 8.4], "spread": [4.1, 3.3, 2.8]}}}, "fastest_reaction_by_r²SCAN+rVV10_at_250_C": {"equation": "SiMe₂(NMe₂)₂ → C₆H₁₇N₂Si* + H*, by C–H scission", "sort": "scission of one of its C–H bonds", "lengths_at_its_top_Å": {"C–H, parting": 1.41}, "bader_charge_of_the_gas's_atoms_at_its_end_e": -0.96, "barrier_eV": {"r²SCAN+rVV10": 0.21, "rev-vdW-DF2": 0.23, "optB88-vdW": 0.34, "spread": "0.13 eV (62%)"}, "top_eV": {"r²SCAN+rVV10": -1.74, "rev-vdW-DF2": -1.37, "optB88-vdW": -1.27, "spread": "0.47 eV (27%)"}, "vibrations": "calculated and estimated", "log10_prefactor_per_second_at_250_C": 12.4}, "log10_rate_of_the_fastest_reaction_per_site_per_second": {"r²SCAN+rVV10": [5.3, 5.3, 5.2], "rev-vdW-DF2": [5.3, 5.3, 5.2], "optB88-vdW": [5.3, 5.3, 5.2], "spread": [0.0, 0.0, 0.0]}, "other_reactions": [{"equation": "SiMe₂(NMe₂)₂ → SiMe₂(NMe₂)* + NMe₂*", "doubts": ["Some of these results are doubtful; see the notes after them."], "r²SCAN+rVV10": {"top_eV": -1.76}, "notes_on_the_results": {"doubts": ["On its path the molecule comes near its periodic image, so the values include that contact.", "Its reaction energy is that of a lower form of the product, to which no way was calculated."]}}]}, "Si₃N₄": {"cell": "1.16 nm², 105 atoms before the gas, 1×1 k-points and 510 eV", "whole_molecule": {"held_by": "1 hydrogen bond between its N and the face's H", "shortest_distances_Å": {"its N to the face's H": 2.31}, "bader_charge_of_the_bound_molecule_e": 0.0, "binding_energy_eV": {"r²SCAN+rVV10": -0.75, "rev-vdW-DF2": -0.66, "optB88-vdW": -0.92, "HSE06-D3(BJ)": -0.81, "ωB97M-V": -0.87, "spread": "0.26 eV (35%)"}, "vibrations": "calculated", "desorption": {"log10_prefactor_per_second_at_250_C": 18.2, "log10_rate_constant_per_second": {"r²SCAN+rVV10": [10.6, 12.0, 13.0], "rev-vdW-DF2": [11.7, 12.9, "at once"], "optB88-vdW": [8.6, 10.4, 11.7], "HSE06-D3(BJ)": [9.9, 12.5], "ωB97M-V": [9.2, 11.0, 12.1]}}}, "fastest_reaction_by_r²SCAN+rVV10_at_250_C": {"equation": "N–H* + SiMe₂(NMe₂)₂ → N–SiMe₂(NMe₂)* + HNMe₂", "sort": "exchange of its NMe₂ with the face's N–H", "lengths_at_its_top_Å": {"N–H, parting": 1.69, "H–N, forming": 1.07, "Si–N, forming": 2.45}, "barrier_eV": {"r²SCAN+rVV10": 1.43, "rev-vdW-DF2": 1.38, "optB88-vdW": 1.43, "HSE06-D3(BJ)": 1.43, "ωB97M-V": 1.49, "spread": "0.11 eV (8%)"}, "top_eV": {"r²SCAN+rVV10": 0.68, "rev-vdW-DF2": 0.72, "optB88-vdW": 0.5, "HSE06-D3(BJ)": 0.61, "ωB97M-V": 0.62, "spread": "0.22 eV (32%)"}, "reaction_energy_with_the_by_product_in_the_gas_eV": {"r²SCAN+rVV10": -0.47, "rev-vdW-DF2": -0.41, "optB88-vdW": -0.56, "HSE06-D3(BJ)": -0.62, "ωB97M-V": -0.55, "spread": "0.21 eV (45%)"}, "desorption_barrier_of_the_by_product_eV": {"r²SCAN+rVV10": 0.43, "rev-vdW-DF2": 0.41, "optB88-vdW": 0.52, "HSE06-D3(BJ)": 0.48, "ωB97M-V": 0.45, "spread": "0.11 eV (26%)"}, "vibrations": "calculated", "log10_prefactor_per_second_at_250_C": 11.3}, "log10_rate_of_the_fastest_reaction_per_site_per_second": {"r²SCAN+rVV10": [-10.9, -9.2, -8.0], "rev-vdW-DF2": [-11.4, -9.6, -8.3], "optB88-vdW": [-8.8, -7.5, -6.6], "HSE06-D3(BJ)": [-10.1, -8.6, -7.5], "ωB97M-V": [-10.3, -8.7, -7.6], "spread": [2.6, 2.1, 1.7]}}}, "inhibitor_layers": {"W(110)": {"form": "a layer of SiC₄H₁₂N and C₂H₆N from SiMe₂(NMe₂)₂, held by Si–W and N–W bonds (SiMe₂(NMe₂)₂ → SiC₄H₁₂N* + C₂H₆N*)", "molecules_in_the_cell": 2, "molecules_per_nm2": 1.3, "height_Å": 4.6, "bonds_to_the_face_of_its_largest_fragment": {"Si–W": {"for_each_molecule": 2.0, "mean_Å": 2.73}, "N–W": {"for_each_molecule": 1.0, "mean_Å": 2.28}}, "share_of_the_face_hidden_from_above": 0.83, "widest_opening_from_above_Å": 2.0, "widest_opening_with_one_missing_Å": 6.2, "energy_of_adding_the_first_eV": {"r²SCAN+rVV10": -3.34, "rev-vdW-DF2": -3.0, "optB88-vdW": -2.93, "spread": "0.41 eV (12%)"}, "loss_by_heat": {"equation": "C₄H₁₂NSi* → CH₃* + C₃H₉NSi*", "doubts": ["Only the scission of one of each molecule's Si–C bonds was searched. Its other bonds may part far sooner.", "Some of these results are doubtful; see the notes after them."], "top_eV": {"r²SCAN+rVV10": 0.74, "rev-vdW-DF2": 0.73, "optB88-vdW": 0.76, "spread": "0.03 eV (4%)"}, "vibrations": "calculated and estimated", "log10_rate_of_crossing_its_top_per_molecule_per_second": {"r²SCAN+rVV10": [4.2, 5.9, 7.0], "rev-vdW-DF2": [4.4, 6.0, 7.1], "optB88-vdW": [4.0, 5.7, 6.9], "spread": [0.4, 0.3, 0.2]}, "notes_on_the_results": {"doubts": ["By r²SCAN+rVV10 at 250 °C its product mostly falls back, so its rate of crossing is an upper limit on its decomposing by this path.", "In C₄H₁₂NSi* → CH₃* + C₃H₉NSi* nothing was followed to the gas. Its products lie where the path ended, which may be far above their lowest places. So the molecule may decompose nearly as fast as it crosses that top."]}}, "loss_by_H₂O": {"equation": "C₄H₁₂NSi* + H₂O → C₄H₁₃NOSi + H*", "doubts": ["Some of these results are doubtful; see the notes after them."], "top_eV": {"r²SCAN+rVV10": -0.08, "rev-vdW-DF2": 0.04, "optB88-vdW": 0.07, "spread": "0.15 eV"}, "reaction_energy_with_the_by_product_in_the_gas_eV": {"r²SCAN+rVV10": 0.48, "rev-vdW-DF2": 0.45, "optB88-vdW": 0.45, "spread": "0.03 eV (6%)"}, "vibrations": "calculated", "log10_rate_per_molecule_per_second": {"r²SCAN+rVV10": [-5.7, -0.9, 2.3], "rev-vdW-DF2": [-2.1, 1.9], "optB88-vdW": [1.7, 2.1]}, "notes_on_the_results": {"doubts": ["Its path passes through a minimum at -1.71 eV in r²SCAN+rVV10, and its rate includes the wait there, with another state's vibrations standing in for that minimum's.", "The layer is crowded, in that its weakest molecule gains 0.4 eV less than a lone one in r²SCAN+rVV10. Any one molecule's loss can relieve that, so a fast loss may only thin the layer."]}}}, "Si₃N₄": {"no_layer": "No layer was built, since by r²SCAN+rVV10 the whole molecule leaves within a second even at 100 °C, and no reaction that was found would leave a lasting product within an hour at 1 kPa and up to 400 °C."}}, "precursor_on_a_full_layer": {"W(110)": {"note": "These take the layer as given, though r²SCAN+rVV10 doesn't show it to stay at 150 or 250 or 350 °C.", "cell": "1.48 nm², with 138 atoms in the slab and its layer, 2×2 k-points and a cutoff of 510 eV", "not_searched": ["The clean face's reaction HfCp₂Me₂ → C₁₂H₁₅Hf* + H*, by C–H scission wasn't searched here."], "whole_molecule": {"held_by": "no bond or hydrogen bond, going by distances", "shortest_distances_Å": {"its H to an inhibitor's H": 2.1}, "height_of_its_Hf_above_the_undisturbed_layer's_highest_heavy_atom_Å": 3.2, "bader_charge_of_the_bound_molecule_e": -0.02, "binding_energy_eV": {"r²SCAN+rVV10": -0.75, "rev-vdW-DF2": -0.64, "optB88-vdW": -0.89, "spread": "0.25 eV (33%)"}, "vibrations": "estimated", "desorption": {"log10_prefactor_per_second_at_250_C": 17.8, "log10_rate_constant_per_second": {"r²SCAN+rVV10": [10.1, 11.6, 12.6], "rev-vdW-DF2": [11.6, 12.8, "at once"], "optB88-vdW": [8.6, 10.3]}}}, "fastest_reaction_by_r²SCAN+rVV10_at_250_C": {"equation": "[C₂H₆N]* + HfCp₂Me₂ → Me* + [C₂H₆N]Hf(C₅H₅)₂Me, where the inhibitor's group is in square brackets", "doubts": ["Some of these results are doubtful; see the notes after them."], "sort": "an attack at the N that anchors the inhibitor, with a ligand going to the face's W", "lengths_at_its_top_Å": {"Hf–C, parting": 4.47, "Hf–N, forming": 2.94}, "barrier_eV": {"r²SCAN+rVV10": 2.12, "rev-vdW-DF2": 2.14, "optB88-vdW": 2.22, "spread": "0.10 eV (5%)"}, "top_eV": {"r²SCAN+rVV10": 1.36, "rev-vdW-DF2": 1.51, "optB88-vdW": 1.34, "spread": "0.17 eV (12%)"}, "reaction_energy_with_the_by_product_in_the_gas_eV": {"r²SCAN+rVV10": 0.09, "rev-vdW-DF2": 0.1, "optB88-vdW": 0.19, "spread": "0.10 eV"}, "vibrations": "estimated", "log10_prefactor_per_second_at_250_C": 10.4, "notes_on_the_results": {"doubts": ["The surface without what leaves was built afresh from the undisturbed layer, which gave a lower form than the search's own. No path to that form was searched."]}}, "log10_rate_of_the_fastest_reaction_per_site_per_second": {"r²SCAN+rVV10": [-19.3, -16.3, -14.2], "rev-vdW-DF2": [-21.0, -17.7, -15.4], "optB88-vdW": [-19.0, -16.0, -14.0], "spread": [2.0, 1.7, 1.4]}, "other_reactions": [{"equation": "HfCp₂Me₂ → Hf(C₅H₅)₂Me* + Me*", "doubts": ["Some of these results are doubtful; see the notes after them."], "r²SCAN+rVV10": {"top_eV": 1.51}, "notes_on_the_results": {"doubts": ["At 250 °C its product mostly falls back.", "Its saddle wasn't followed down to the reactants and the products.", "The search moved inhibitors by up to 2.6 Å across the face, and the energies include that. No barrier to those moves was calculated, so the layer may block more than this shows."]}}]}}, "precursor_on_a_layer_with_one_molecule_missing": {"W(110)": {"note": "These take the layer as given, though r²SCAN+rVV10 doesn't show it to stay at 150 or 250 or 350 °C.", "cell": "1.48 nm², with 111 atoms in the slab and its layer, 2×2 k-points and a cutoff of 510 eV", "not_searched": ["No further reaction was searched, since in the learned potential the precursor reacts freely with the face itself."], "whole_molecule": {"held_by": "bonding of its C to the face's W", "shortest_distances_Å": {"its C to the face's W": 2.16}, "height_of_its_Hf_above_the_undisturbed_layer's_highest_heavy_atom_Å": 0.7, "bader_charge_of_the_bound_molecule_e": -1.04, "binding_energy_eV": {"r²SCAN+rVV10": -1.92, "rev-vdW-DF2": -1.59, "optB88-vdW": -1.52, "spread": "0.40 eV (21%)"}, "vibrations": "estimated", "desorption": {"log10_prefactor_per_second_at_250_C": 19.7, "log10_rate_constant_per_second": {"r²SCAN+rVV10": [-2.9, 1.4, 4.3], "rev-vdW-DF2": [1.0, 4.6, 7.0], "optB88-vdW": [1.8, 5.3, 7.6], "spread": [4.7, 3.9, 3.3]}}}, "fastest_reaction_by_r²SCAN+rVV10_at_250_C": {"equation": "HfCp₂Me₂ → Hf(C₅H₅)₂Me* + Me*", "doubts": ["Some of these results are doubtful; see the notes after them."], "sort": "scission of its Hf–Me bond", "vibrations": "estimated", "notes_on_the_results": {"doubts": ["No barrier was found on the path to its product. By r²SCAN+rVV10 at 250 °C its product mostly falls back, so its rate rests on the assumed further step, and would be higher if that is quicker, as when its parts move apart on the metal or one of them desorbs.", "That nothing hinders its way from the gas is the learned potential's finding alone."]}}, "log10_rate_of_the_fastest_reaction_per_site_per_second": {"r²SCAN+rVV10": [-5.5, -4.5, -4.3], "rev-vdW-DF2": [-6.3, -5.9, -7.4], "optB88-vdW": [-7.8, -7.6, -8.9], "spread": [2.3, 3.1, 4.6]}}}, "comparison": {"about": "These are calculated steps on ideal slabs, and no forecast of whether or where a film grows, even where the methods agree. A rule that we built on such steps called 22 of 50 published cases of selective deposition rightly (44%), where always saying “no selectivity” gets 25. What follows comes from the same states as the rates above. The precursor's uptake is how often an empty site gains it for at least a second. Where the bound molecule stays that long, every collision is assumed to count, less any that a calculated saddle before that state turns back. Otherwise it's the collisions times the chance of its likeliest reaction that leaves its central atom there. It has a range where a product can fall back or carry that atom off, or where the whole molecule, if it ignored its neighbours, would fill most sites but leaves within a second, as the further step that uses that state up takes a second or no time. Where r²SCAN+rVV10 has a by-product leave within that second, its calculated exit is the further step, and gives no range. By our own criterion the inhibitor stays where a lone molecule takes the layer's form within 100 s at 100 Pa, and then can't return to the gas within a second. A form that loses an H to a metal, or an acidic one to a bare metallic nitride's N or a metal's adsorbed O (whose hop to the metal is assumed), stays instead unless it's over 0.2 eV uphill in free energy, with that H adsorbed or gone as H₂ at 0.1 Pa, and always where we lack the H's energy. The layer is then taken to be complete, unless heat removes one of its molecules, or takes one over the top of a scission on a metal (other than a β hydrogen's), within a second, which may only thin it, and the precursor then has no rate. Nor has it where a form that wouldn't last crosses such a top, or loses one of two fragments other than H, sooner than it returns to the gas. Otherwise, where no form stays the surface is taken to be clean, though a few molecules may still break there, and where only another form does, whose layer wasn't calculated, the precursor has no rate. A layer is full by our own cut-off on what a further molecule gains, and a missing molecule's site is as it was before the inhibitor came. Further bonds, cross-links and reactions of a molecule's leftover ligands are left out, and only a few sorts of loss were searched. A form that has given off a by-product is assumed not to return, though on a hydroxylated oxide it might, by taking a neighbouring OH's proton.", "the_inhibitor's_fate": {"W(110)": {"note": "These leave out a possible way of decomposing, which wasn't searched.", "r²SCAN+rVV10": ["thins or decomposes", "thins or decomposes", "thins or decomposes"], "rev-vdW-DF2": ["thins or decomposes", "thins or decomposes", "thins or decomposes"], "optB88-vdW": ["thins or decomposes", "thins or decomposes", "thins or decomposes"]}, "Si₃N₄": {"r²SCAN+rVV10": ["reacts too slowly to stay", "reacts too slowly to stay", "reacts too slowly to stay"], "rev-vdW-DF2": ["reacts too slowly to stay", "reacts too slowly to stay", "reacts too slowly to stay"], "optB88-vdW": ["reacts too slowly to stay", "reacts too slowly to stay", "reacts too slowly to stay"], "HSE06-D3(BJ)": ["reacts too slowly to stay", "reacts too slowly to stay", "reacts too slowly to stay"], "ωB97M-V": ["reacts too slowly to stay", "reacts too slowly to stay", "reacts too slowly to stay"]}}, "log10_of_the_precursor's_uptake_on_W(110)_over_that_on_Si₃N₄": {"without the inhibitor": {"r²SCAN+rVV10": [8.1, 7.9, 7.7], "rev-vdW-DF2": [9.5, 9.0, 8.7], "optB88-vdW": [7.0, 7.0, 7.0], "spread": [2.5, 2.0, 1.7]}}, "at_250_C": {"the inhibitor": "By r²SCAN+rVV10, on W(110) the inhibitor thins or decomposes, and on Si₃N₄ it reacts too slowly to stay. On W(110) heat breaks up a better-held molecule of the layer in very roughly 10^-6 s (C₄H₁₂NSi* → CH₃* + C₃H₉NSi*, +0.5 eV), though its fragments may rejoin. What that leaves can differ from the calculated gap. On W(110) H₂O removes a better-held molecule of the layer in about 10^1 s (C₄H₁₂NSi* + H₂O → C₄H₁₃NOSi + H*, +0.5 eV), which may only thin it, as it's crowded. What that leaves can differ from the calculated gap.", "without the inhibitor": "By r²SCAN+rVV10, on W(110) the precursor binds by 4.4 eV and stays, and is assumed to be taken up at every collision, which is an upper limit, as any barrier on its way in is left out. On W(110) its bound state already has a bond far longer than in the gas, and so is partly reacted. On Si₃N₄ the precursor is taken up by reacting (N–H* + HfCp₂Me₂ → N–Hf(C₅H₅)₂Me* + CH₄), at about 10^-4 s⁻¹. Its calculated uptake is at least tenfold faster on W(110) by all 3 methods."}}, "run_times": {"about": "Measured hours of all the calculations that this pair draws on, most of which other records share. A card is a GPU.", "programs": ["dft", "dft", "PET-MAD-S 1.6.0", "simple-dftd3 1.7"], "r²SCAN+rVV10": {"core_hours": 1468.42, "card_hours": 0.45}, "rev-vdW-DF2": {"core_hours": 128.54}, "optB88-vdW": {"core_hours": 146.27}, "HSE06-D3(BJ)": {"core_hours": 0.28, "card_hours": 0.09}, "ωB97M-V": {"core_hours": 0.73, "card_hours": 0.19}, "searches, and other runs": {"core_hours": 444.34, "card_hours": 0.17}}}